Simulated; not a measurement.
{"formula": "Li2MnTi2S6", "space_group": "C2/m", "property": "orbital make-up of the electronic states", "method": {"name": "r²SCAN, with Löwdin's projections of the states", "program": "our DFT code", "known_error": "In our tests on 61 crystals, our DFT code and VASP agreed within 0.05 eV on a centre and 1 point on a share nine times in ten, but another choice of orbitals often changes a share by 10 to 60% of itself, and typically moves a centre by 0.1 eV, or by 0.3 for an early metal's d and 0.7 for a metal's p."}, "notes": ["Our DFT code projects the states on free atoms' orbitals, made orthogonal by Löwdin's method, and our own script averages over energy, so counts and shares are approximate.", "A shell's centre is the mean energy of the middle 80% of its filled states, over all its element's atoms, and its marks are the means around their 10% and 90% points. Its count includes its share of the bonds, so a formally empty shell has one too.", "Energies are from the valence-band top, and states are counted down to −12 eV, or −17 for Ti 3d and S 3p. A shell may have gaps between its marks, so its centre is a mean and needn't be a level. Weight in a distant band can pull a mark far out, and the centre too.", "The shares of the highest filled and the lowest empty state are means over any states that are degenerate with them. Those within 0.3 eV can differ, since a flatter band nearby can outweigh that state.", "The rest of the states lies in shells that aren't named, such as most elements' outer s, or in no orbital, as between the atoms. Most metals' empty p shells aren't projected on, so their neighbours' counts and shares take in part of that weight.", "The remaining notes are on the crystal's structure and ground state.", "r²SCAN can choose the wrong magnetic order, or give one to a crystal that really has none."], "caution": "The crystal's structure or ground state is in some doubt; see the notes after the results.", "structure": {"cell": {"a": 6.075, "b": 10.685, "c": 6.39, "beta": 108.38}, "sites": [["Li", "4g", 0, 0.1639, 0], ["Mn", "2c", 0, 0, 0.5], ["Ti", "4h", 0, 0.3337, 0.5], ["S", "4i", 0.2659, 0, 0.2712], ["S", "8j", 0.2471, 0.1746, 0.7297]], "relaxed_in": "r²SCAN", "starting_structure": "a calculated one from the Alexandria database"}, "values": {"filled_shells": {"Mn 3d": {"electrons_per_atom": 5.3, "centre_eV": -3.09, "lower_mark_eV": -4.6, "upper_mark_eV": -1.0}, "Ti 3d": {"electrons_per_atom": 2.6, "centre_eV": null, "lower_mark_eV": null, "upper_mark_eV": -1.5}, "S 3p": {"electrons_per_atom": 4.8, "centre_eV": -3.34, "lower_mark_eV": -5.1, "upper_mark_eV": -1.5}}, "shares_within_0.3_eV_of_the_valence_band_top_percent": {"S 3p": 52, "Mn 3d": 26, "Ti 3d": 19, "the rest": 3}, "shares_within_0.3_eV_of_the_conduction_band_bottom_percent": {"Ti 3d": 76, "S 3p": 13, "Mn 3d": 5, "the rest": 6}, "shares_of_the_highest_filled_state_percent": {"S 3p": 60, "Mn 3d": 24, "Ti 3d": 14, "the rest": 2}, "shares_of_the_lowest_empty_state_percent": {"Ti 3d": 73, "S 3p": 9, "Mn 3d": 9, "the rest": 9}, "other_spins_edge_below_the_valence_band_top_eV": 0.69, "other_spins_edge_above_the_conduction_band_bottom_eV": 0.14, "top_and_bottom_have_opposite_spins": true}, "ground_state": {"method": "r²SCAN", "program": "our DFT code", "energy_above_hull_meV_per_atom": 12, "magnetic_order": "ferromagnetic"}, "notes_on_the_results": {"notes": ["Part of Ti 3d lies far down, among the s bands, which pull its lower mark down to −8.3 eV, and can pull its centre too, which comes out at −3.63 eV, so neither is given as a value.", "The remaining notes are on the crystal's structure and ground state.", "Calculated moments can open a gap as narrow as this crystal's in one that is really a metal, as r²SCAN's do in TaSe₂, though a real gap may also be wider."]}, "run_times": {"this_property": ["Our DFT code, r²SCAN single point with density of states (11 atoms, 180 k-points, 1,089-point k-mesh for the density of states, spin-polarised): 51 s on 16 vCPUs (Intel Xeon)."]}}